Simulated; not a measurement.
{"formula": "Ni3(PO4)2", "space_group": "P-1", "property": "refractive index and optical absorption", "method": {"name": "r²SCAN+U by independent particles, moved to HSE06's gap, without excitons, local fields, phonons or spin–orbit coupling", "program": "dft", "known_error": "We have no test on magnets, and in our tests on 54 other crystals with direct gaps over 1.2 eV, it missed the refractive index measured below the gap by 3% on average."}, "notes": ["In a magnet one shift for all transitions is crude, and those within an ion's own shell, which colour many such crystals, are missing.", "The onsets share the error of HSE06's gap. In our tests on 44 magnetic insulators of 3d metals, HSE06 missed the measured gap, mostly an edge of absorption, by 0.7 eV on average, and was usually too wide.", "The remaining notes are on the crystal's structure and ground state.", "In our tests on oxides of divalent Mn or Ni, the gap in r²SCAN with a U was mostly too narrow, by up to 1.8 eV.", "r²SCAN+U can choose the wrong magnetic order, or give one to a crystal that really has none."], "structure": {"cell": {"a": 4.839, "b": 5.189, "c": 6.375, "alpha": 74.82, "beta": 87.43, "gamma": 66.96}, "sites": [["Ni", "1a", 0, 0, 0], ["Ni", "2i", 0.3044, 0.2408, 0.3002], ["P", "2i", 0.3551, 0.3723, 0.7772], ["O", "2i", 0.1379, 0.6881, 0.6902], ["O", "2i", 0.2487, 0.2268, -0.0093], ["O", "2i", 0.3274, 0.6365, 0.1786], ["O", "2i", 0.3839, 0.1847, 0.6186]], "relaxed_in": "r²SCAN+U (U = 2.4 eV on Ni)", "starting_structure": "a calculated one from the Open Quantum Materials Database"}, "values": {"refractive_index_at_long_wavelengths": 1.76, "electronic_permittivity": 3.11, "refractive_index_at_589_nm": 1.79, "refractive_index_at_589_nm_by_polarisation": {"at 28° from c": 1.76, "at 25° from a": 1.8, "nearly perpendicular to the ac plane": 1.81}, "birefringence_at_long_wavelengths": 0.043, "birefringence_at_589_nm": 0.046, "abbe_number": 43, "onset_of_direct_absorption_at_1_per_μm_eV": 4.15, "onset_above_band_gap_eV": 0.07, "onset_of_direct_absorption_at_10_per_μm_eV": 5.25, "direct_absorption_at_589_nm_per_μm": 0, "efficiency_of_an_ideal_solar_cell_0.5_μm_thick_by_direct_absorption_percent": 0.0}, "ground_state": {"method": "r²SCAN+U", "program": "dft", "energy_above_hull_meV_per_atom": 52, "magnetic_order": "antiferromagnetic"}, "notes_on_the_results": {"notes": ["Every transition is moved up by 1.20 eV, which makes the least direct gap 4.11 eV, as in HSE06. The band gap in HSE06 is 4.07 eV, and without phonons nothing is absorbed between the two.", "The transition across r²SCAN+U's least direct gap is forbidden or nearly so: its Kane energy 2|p|²/m is under 0.01 eV. No transition at that point up to 3.0 eV higher has a mean Kane energy of 1 eV.", "Some polarisation reaches 1 per μm at 4.11 eV, and at 4.59 eV all of them do, a spread of 0.48 eV. The first polarisation lies at 37° from c and the last at 36° from a, 81° apart.", "Up to 11 eV, the mean ε₂, smoothed by 0.1 eV, has a peak of 1.3 at 5.8 eV.", "The remaining notes are on the crystal's structure and ground state.", "The crystal lies 52 meV per atom above another structure of this formula, a measured one (COD 9005770) in space group P2_1/c."]}, "run_times": {"this_property": ["HSE06 single point with band energies (26 atoms, 36 k-points, bands at 6 k-points, spin-polarised): 63 s on 16 vCPUs (AMD EPYC).", "r²SCAN+U single point with independent-particle optics (26 atoms, 147 k-points, 209 bands, k·p interpolation between the k-points, spin-polarised): 2.8 min on 16 vCPUs (AMD EPYC).", "r²SCAN+U single point with independent-particle optics (26 atoms, 147 k-points, 1 k-point for the optics, 68 empty bands, spin-polarised): 2.4 min on 16 vCPUs (AMD EPYC).", "Together these used 1.7 vCPU-hours."]}}